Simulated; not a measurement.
{"material": "HfO2 with Sc on 3.12% of the cation sites and F on 1.56% of the anion sites, stress-free", "series": ["Fluorite oxides with 1 Sc on cation sites and 1 F on anion sites, in a cell of 32 formula units, stress-free: the host changes", "HfO2 with 1 X on cation sites and 1 F on anion sites, in a cell of 32 formula units, stress-free: the element X changes", "HfO2 with 1 Sc on cation sites and 1 X on anion sites, in a cell of 32 formula units, stress-free: the element X changes", "HfO2 with n Sc on cation sites and n F on anion sites, in a cell of 32 formula units, stress-free: the number n changes"], "method": "Plane-wave PAW DFT in our DFT code, with static nuclei, in a neutral periodic cell of 32 formula units, Hf31ScO63F. Structures were searched with the learned potential PET-MAD, which also proposed the steps, and relaxed on r²SCAN+rVV10's forces at the k-point (¼, ¼, ¼). Values in r²SCAN, PBEsol and LDA are each relaxed again in that functional, on its own lattice, and HSE06's are single points on the r²SCAN+rVV10 structures. Energies, gaps and charges are taken on four k-points that include Γ, after a search for lower electronic states, which also tries spin in the main method, and in the others if the gap is narrow. A gap is between the last filled and the first empty level there, a defect's included. The smooth cutoff is centred at 570 eV, or 510 eV in HSE06. The cell's edges are free and its angles held, but for the monoclinic phase's own. The polar phase's long axis is a, its polar and spacer layers alternate along b, and its polar axis is c. Space groups are those of the pure oxides. Each phase was tested for a plateau by relaxing its atoms further, towards 0.001 eV/Å, and then its cell if they moved, and any fall of over 0.5 meV per formula unit was kept. The cations are in one fixed quasi-random arrangement. Coordinations are Hoppe's effective ones, with their weighted bond lengths. PET-MAD tried each compensating vacancy or guest anion on each site in turn, separately in each stress-free phase. The search for the tetragonal phase leans against forms in which Hf and Zr lose their eighth bond, and of two searches for a sevenfold phase, one that keeps it whole is preferred to one that half collapses. Two cells' levels are lined up by the mean electrostatic potential at their O atoms. There is no vibrational, surface or interface energy.", "known_errors": ["The checks against measurements give mean differences, for r²SCAN+rVV10 unless another method is named. Our marks were set beforehand. A value's is in brackets, and changes between compositions or stresses have to be within 50% of their size, with 80% going the right way.", "The polar phase's lattice constants, against measured ones of HfO2 with Ce, Y or Zr and of ZrO2: 0.6% off on 16 values (mark 1%). This met our marks.", "The HSE06 gap, against a film of Hf0.5Zr0.5O2: 6% too high on 1 value (mark 10%). This met our marks.", "The tetragonal phase's energy over the monoclinic's at 0 K, against the heats of that change in hot HfO2 and ZrO2: 28% too high on 2 values (mark 30%); the change is 98% off. This missed our marks.", "Whether the dopants with which one lab found a high remanent polarisation (Y, La, Sr, Ba, Nd, Sm and Er) favour polar over monoclinic HfO2, at 6.25%, more than those with a low one (Al, Ga, In, Mg, Co and Ni): 42 of 42 pairs go the right way. This met our marks. The order within either group wasn't tested.", "Which way HfO2's phases move with more Y, Sr, Ba, Mg or Ce, against experiment: 5 of 6 go the right way. This met our marks. The wrong one is Mg's.", "Other dopants weren't checked, nor the effects of vacancies or strain.", "VASP's r²SCAN+rVV10 differs by 6% on 23 energies (of 36 meV per formula unit on average).", "In undoped crystals, on 33 energies (of 47 meV per formula unit on average), the differences from the RPA are 6% for r²SCAN+rVV10, 33% for r²SCAN, 13% for PBEsol, 35% for LDA and 50% for HSE06.", "A doped cell's stress-free phases are searched twice, the second time harder. So a lower form may remain.", "Another quasi-random arrangement of the dopants changed 84 energies between phases by 24% on average, and 28 meV per formula unit at most."], "energy_over_the_polar_phase_meV_per_formula_unit": {"monoclinic (P2₁/c)": {"r²SCAN+rVV10": -43.3, "r²SCAN": -60.6, "PBEsol": -59.7, "LDA": -48.6, "HSE06": -68.6, "methods_agree_on_the_sign": "yes"}, "antipolar orthorhombic (Pbca)": {"r²SCAN+rVV10": -18.5, "r²SCAN": -14.9, "PBEsol": -15.6, "LDA": -17.5, "HSE06": -12.2, "methods_agree_on_the_sign": "yes"}, "tetragonal (P4₂/nmc)": {"r²SCAN+rVV10": 83.2, "r²SCAN": 73.7, "PBEsol": 77.1, "LDA": 70.5, "HSE06": 78.9, "methods_agree_on_the_sign": "yes"}, "non-polar orthorhombic (Pbcn)": {"r²SCAN+rVV10": 70.1, "r²SCAN": 25.0, "PBEsol": 65.9, "LDA": 126.5, "HSE06": -0.2, "methods_agree_on_the_sign": "too close to tell"}}, "lowest_of_these": {"r²SCAN+rVV10": "monoclinic", "r²SCAN": "monoclinic", "PBEsol": "monoclinic", "LDA": "monoclinic", "HSE06": "monoclinic"}, "changes": {"from": "HfO2, stress-free", "the monoclinic (P2₁/c) phase's energy over the polar phase's, in meV per formula unit": {"r²SCAN+rVV10": 0.9, "r²SCAN": 1.1, "PBEsol": 1.1, "LDA": 1.0, "HSE06": 0.7, "methods_agree_on_the_sign": "too close to tell"}, "the antipolar orthorhombic (Pbca) phase's energy over the polar phase's, in meV per formula unit": {"r²SCAN+rVV10": 1.3, "r²SCAN": 1.1, "PBEsol": 1.1, "LDA": 1.1, "HSE06": 1.2, "methods_agree_on_the_sign": "too close to tell"}, "the tetragonal (P4₂/nmc) phase's energy over the polar phase's, in meV per formula unit": {"r²SCAN+rVV10": 1.9, "r²SCAN": -9.0, "PBEsol": 1.8, "LDA": 2.2, "HSE06": 1.7, "methods_agree_on_the_sign": "no"}, "the non-polar orthorhombic (Pbcn) phase's energy over the polar phase's, in meV per formula unit": {"r²SCAN+rVV10": 4.2, "r²SCAN": 4.6, "PBEsol": 3.3, "LDA": 3.5, "HSE06": 3.9, "methods_agree_on_the_sign": "yes"}, "the polar phase's gap, in eV": {"r²SCAN+rVV10": -0.06, "r²SCAN": -0.06, "PBEsol": -0.05, "LDA": -0.05, "HSE06": -0.03, "methods_agree_on_the_sign": "too close to tell"}, "the polar phase's last filled and first empty levels, in eV": {"HSE06": [0.0, -0.03]}}, "phases": {"polar orthorhombic (Pca2₁)": {"search": "PET-MAD relaxed 91 starts, of which 91 kept this phase, and r²SCAN+rVV10 refined 8.", "r²SCAN+rVV10": {"a_b_c_A": [5.23, 5.018, 5.046], "volume_per_cation_site_A3": 33.11, "by_element": {"Sc": {"coordination": 6.9, "bond_A": 2.145, "bader_charge_e": 2.14}, "Hf": {"coordination": 6.8, "bond_A": 2.131, "bader_charge_e": 2.73}, "O": {"coordination": 3.4, "bond_A": 2.129, "bader_charge_e": -1.37}, "F": {"coordination": 2.9, "bond_A": 2.204, "bader_charge_e": -0.82}}, "mean_anion_shifts_from_fluorite_A": {"tetragonal_along_a": 0.35, "polar_along_c": 0.285, "antipolar_along_c": 0.286}, "rms_shift_from_the_pure_phase_A": 0.04}, "r²SCAN": {"a_b_c_A": [5.246, 5.03, 5.062]}, "PBEsol": {"a_b_c_A": [5.227, 5.017, 5.045]}, "LDA": {"a_b_c_A": [5.181, 4.977, 5.0]}, "gap_eV": {"r²SCAN+rVV10": 4.92, "r²SCAN": 4.92, "PBEsol": 4.33, "LDA": 4.32, "HSE06": 6.11}, "lowest_sites_found": [{"what": "F", "bonded_sites": ["Hf", "Hf", "Sc"], "nearest_dopant_A": 2.0}]}, "monoclinic (P2₁/c)": {"search": "PET-MAD relaxed 91 starts, of which 91 kept this phase, and r²SCAN+rVV10 refined 7.", "r²SCAN+rVV10": {"a_b_c_A": [5.264, 5.093, 5.18], "angles_deg": [90.0, 90.0, 99.3], "volume_per_cation_site_A3": 34.26, "by_element": {"Sc": {"coordination": 6.8, "bond_A": 2.142, "bader_charge_e": 2.14}, "Hf": {"coordination": 6.7, "bond_A": 2.125, "bader_charge_e": 2.72}, "O": {"coordination": 3.5, "bond_A": 2.126, "bader_charge_e": -1.36}, "F": {"coordination": 2.9, "bond_A": 2.178, "bader_charge_e": -0.81}}}, "r²SCAN": {"a_b_c_A": [5.296, 5.116, 5.179], "angles_deg": [90.0, 90.0, 99.5]}, "PBEsol": {"a_b_c_A": [5.273, 5.1, 5.172], "angles_deg": [90.0, 90.0, 99.6]}, "LDA": {"a_b_c_A": [5.217, 5.051, 5.138], "angles_deg": [90.0, 90.0, 99.6]}, "gap_eV": {"r²SCAN+rVV10": 4.59, "r²SCAN": 4.6, "PBEsol": 3.98, "LDA": 3.96, "HSE06": 5.72}, "last_filled_and_first_empty_levels'_shifts_from_the_polar_phase_eV": {"HSE06": [0.03, -0.36]}, "lowest_sites_found": [{"what": "F", "bonded_sites": ["Hf", "Hf", "Sc"], "nearest_dopant_A": 2.0}]}, "antipolar orthorhombic (Pbca)": {"search": "PET-MAD relaxed 91 starts, of which 91 kept this phase, and r²SCAN+rVV10 refined 6.", "r²SCAN+rVV10": {"a_b_c_A": [5.218, 4.991, 5.051], "volume_per_cation_site_A3": 32.89, "by_element": {"Sc": {"coordination": 7.0, "bond_A": 2.149, "bader_charge_e": 2.14}, "Hf": {"coordination": 6.8, "bond_A": 2.133, "bader_charge_e": 2.73}, "O": {"coordination": 3.5, "bond_A": 2.131, "bader_charge_e": -1.36}, "F": {"coordination": 2.9, "bond_A": 2.207, "bader_charge_e": -0.82}}}, "r²SCAN": {"a_b_c_A": [5.228, 5.006, 5.065]}, "PBEsol": {"a_b_c_A": [5.216, 4.991, 5.049]}, "LDA": {"a_b_c_A": [5.175, 4.948, 5.004]}, "gap_eV": {"r²SCAN+rVV10": 4.86, "r²SCAN": 4.85, "PBEsol": 4.26, "LDA": 4.26, "HSE06": 6.04}, "last_filled_and_first_empty_levels'_shifts_from_the_polar_phase_eV": {"HSE06": [-0.12, -0.19]}, "lowest_sites_found": [{"what": "F", "bonded_sites": ["Hf", "Hf", "Sc"], "nearest_dopant_A": 2.0}]}, "tetragonal (P4₂/nmc)": {"search": "PET-MAD relaxed 91 starts, of which 89 kept this phase, and r²SCAN+rVV10 refined 18.", "r²SCAN+rVV10": {"a_b_c_A": [5.177, 5.049, 5.049], "volume_per_cation_site_A3": 32.99, "by_element": {"Sc": {"coordination": 6.1, "bond_A": 2.118, "bader_charge_e": 2.14}, "Hf": {"coordination": 6.6, "bond_A": 2.138, "bader_charge_e": 2.74}, "O": {"coordination": 3.3, "bond_A": 2.137, "bader_charge_e": -1.37}, "F": {"coordination": 2.7, "bond_A": 2.189, "bader_charge_e": -0.82}}, "rms_shift_from_the_pure_phase_A": 0.07, "share_of_Hf_and_Zr_with_eight_bonds_of_those_that_vacancies_allow": 1}, "r²SCAN": {"a_b_c_A": [5.209, 5.067, 5.091]}, "PBEsol": {"a_b_c_A": [5.169, 5.047, 5.047]}, "LDA": {"a_b_c_A": [5.102, 5.005, 5.005]}, "gap_eV": {"r²SCAN+rVV10": 5.15, "r²SCAN": 5.05, "PBEsol": 4.54, "LDA": 4.44, "HSE06": 6.32}, "last_filled_and_first_empty_levels'_shifts_from_the_polar_phase_eV": {"HSE06": [-0.13, 0.07]}, "lowest_sites_found": [{"what": "F", "bonded_sites": ["Hf", "Hf", "Hf", "Sc"], "nearest_dopant_A": 2.1}]}, "non-polar orthorhombic (Pbcn)": {"search": "PET-MAD relaxed 91 starts, of which 91 kept this phase, and r²SCAN+rVV10 refined 10.", "r²SCAN+rVV10": {"a_b_c_A": [5.714, 4.9, 5.206], "volume_per_cation_site_A3": 36.44, "by_element": {"Sc": {"coordination": 5.9, "bond_A": 2.092, "bader_charge_e": 2.15}, "Hf": {"coordination": 5.8, "bond_A": 2.08, "bader_charge_e": 2.74}, "O": {"coordination": 2.9, "bond_A": 2.079, "bader_charge_e": -1.37}, "F": {"coordination": 2.9, "bond_A": 2.207, "bader_charge_e": -0.82}}}, "r²SCAN": {"a_b_c_A": [5.739, 4.905, 5.224]}, "PBEsol": {"a_b_c_A": [5.716, 4.904, 5.202]}, "LDA": {"a_b_c_A": [5.646, 4.881, 5.15]}, "gap_eV": {"r²SCAN+rVV10": 5.37, "r²SCAN": 5.33, "PBEsol": 4.74, "LDA": 4.81, "HSE06": 6.53}, "last_filled_and_first_empty_levels'_shifts_from_the_polar_phase_eV": {"HSE06": [-0.4, 0.02]}, "lowest_sites_found": [{"what": "F", "bonded_sites": ["Hf", "Hf", "Sc"], "nearest_dopant_A": 2.0}]}}, "r²SCAN+rVV10_structure_of_the_polar_phase": {"cell_A": [[10.46, 0.0, 0.0], [0.0, 10.036, 0.0], [0.0, 0.0, 10.093]], "fractional_positions": {"Sc": "0.0225 0.0198 0.0055", "Hf": "0.0167 0.0089 0.4994; 0.9837 0.2408 0.2490; 0.9841 0.2398 0.7506; 0.0160 0.5097 0.0007; 0.0169 0.5068 0.4980; 0.9844 0.7430 0.2506; 0.9861 0.7363 0.7419; 0.2324 0.0090 0.2495; 0.2318 0.0085 0.7522; 0.2663 0.2412 0.9988; 0.2663 0.2402 0.5000; 0.2338 0.5093 0.2492; 0.2337 0.5077 0.7507; 0.2652 0.7441 0.9998; 0.2670 0.7418 0.4998; 0.5168 0.0093 0.9998; 0.5168 0.0091 0.4998; 0.4833 0.2410 0.2499; 0.4838 0.2400 0.7492; 0.5139 0.5071 0.0006; 0.5162 0.5085 0.5006; 0.4829 0.7418 0.2507; 0.4830 0.7417 0.7500; 0.7351 0.0100 0.2483; 0.7352 0.0095 0.7495; 0.7678 0.2399 0.9993; 0.7666 0.2408 0.4998; 0.7340 0.5075 0.2513; 0.7335 0.5077 0.7515; 0.7586 0.7378 0.0039; 0.7654 0.7413 0.5002", "O": "0.1336 0.1484 0.1262; 0.1174 0.1456 0.3753; 0.1323 0.1439 0.6247; 0.1215 0.1513 0.8741; 0.0652 0.4126 0.1817; 0.1846 0.4105 0.4310; 0.0659 0.4110 0.6811; 0.1851 0.4140 0.9334; 0.1327 0.6466 0.1246; 0.1176 0.6452 0.3749; 0.1325 0.6449 0.6242; 0.1138 0.6470 0.8745; 0.0668 0.9115 0.1850; 0.1849 0.9114 0.4325; 0.0648 0.9098 0.6815; 0.1820 0.9107 0.9301; 0.3829 0.1049 0.1242; 0.3675 0.1047 0.3747; 0.3829 0.1047 0.6247; 0.3688 0.1039 0.8748; 0.3165 0.3400 0.1812; 0.4344 0.3386 0.4321; 0.3157 0.3388 0.6819; 0.4341 0.3387 0.9301; 0.3828 0.6056 0.1254; 0.3672 0.6048 0.3753; 0.3826 0.6046 0.6253; 0.3651 0.6061 0.8754; 0.3167 0.8398 0.1814; 0.4345 0.8391 0.4316; 0.3157 0.8390 0.6817; 0.4351 0.8395 0.9316; 0.6325 0.1457 0.1244; 0.6178 0.1451 0.3744; 0.6329 0.1453 0.6246; 0.6179 0.1445 0.8746; 0.5654 0.4111 0.1821; 0.6841 0.4108 0.4317; 0.5659 0.4109 0.6821; 0.6844 0.4119 0.9325; 0.6318 0.6443 0.1263; 0.6169 0.6454 0.3759; 0.6335 0.6447 0.6265; 0.6143 0.6443 0.8768; 0.5674 0.9100 0.1801; 0.6849 0.9109 0.4309; 0.5667 0.9106 0.6811; 0.6882 0.9102 0.9316; 0.8817 0.1075 0.1254; 0.8679 0.1043 0.3749; 0.8827 0.1045 0.6240; 0.8676 0.1063 0.8733; 0.8163 0.3405 0.1809; 0.9337 0.3386 0.4306; 0.8157 0.3393 0.6810; 0.9334 0.3422 0.9297; 0.8822 0.6067 0.1240; 0.8668 0.6050 0.3748; 0.8833 0.6029 0.6236; 0.8657 0.6137 0.8747; 0.8170 0.8399 0.1786; 0.9343 0.8379 0.4332; 0.8175 0.8381 0.6841", "F": "0.9360 0.8418 0.9321"}}, "notes_on_the_results": {"doubts": ["Of the Hf and Zr that could have eight bonds in the tetragonal cell, fewer keep them in r²SCAN (52%) than in r²SCAN+rVV10 (100%). So that cell has distorted there, and part of the difference between the functionals is one of structure."]}, "run_times": ["one phase's search with PET-MAD, and its r²SCAN+rVV10 relaxations in our DFT code, 10 runs (96 atoms): 390 to 1,811 s each on 8 vCPUs (AMD EPYC, Intel Xeon).", "tighter r²SCAN+rVV10 relaxations of the phases in our DFT code, 5 runs (96 atoms): 72 to 173 s each on 8 vCPUs (AMD EPYC, Intel Xeon).", "r²SCAN+rVV10 single points in our DFT code, with a search for lower electronic states and Bader charges (96 atoms): 2,019 s on 8 vCPUs (Intel Xeon).", "the phases, bands and saddle relaxed again in r²SCAN, in our DFT code, with steps from PET-MAD (96 atoms): 2,790 s on 8 vCPUs (Intel Xeon).", "tighter r²SCAN relaxations of the phases in our DFT code (96 atoms): 659 s on 8 vCPUs (Intel Xeon).", "r²SCAN single points in our DFT code, with a search for lower electronic states (96 atoms): 1,267 s on 8 vCPUs (Intel Xeon).", "the phases, bands and saddle relaxed again in PBEsol, in our DFT code, with steps from PET-MAD (96 atoms): 2,007 s on 8 vCPUs (Intel Xeon).", "tighter PBEsol relaxations of the phases in our DFT code (96 atoms): 226 s on 8 vCPUs (AMD EPYC).", "PBEsol single points in our DFT code, with a search for lower electronic states (96 atoms): 256 s on 8 vCPUs (Intel Xeon).", "the phases, bands and saddle relaxed again in LDA, in our DFT code, with steps from PET-MAD (96 atoms): 1,933 s on 8 vCPUs (Intel Xeon).", "tighter LDA relaxations of the phases in our DFT code (96 atoms): 604 s on 8 vCPUs (Intel Xeon).", "LDA single points in our DFT code, with a search for lower electronic states (96 atoms): 216 s on 8 vCPUs (Intel Xeon).", "HSE06 single points in our DFT code, with a search for lower electronic states (96 atoms): 3,618 s on 16 vCPUs (AMD EPYC).", "r²SCAN+rVV10 single points in our DFT code, with a search for lower electronic states (96 atoms): 233 s on 16 vCPUs (Intel Xeon).", "HSE06 single points in our DFT code, with a search for lower electronic states (96 atoms): 82 s on one H100."]}